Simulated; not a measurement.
{"formula": "Hf4Pd7Ga6", "space_group": "Im-3m", "property": "relaxed structure and formation energy", "method": {"name": "r²SCAN", "program": "dft", "known_error": "On alloys and other crystals with few anions or none in our tests, it missed measured formation enthalpies by 0.05 eV per atom and volumes by 1.5% on average. Its competing phases and elements may have used any of our builds. Put on one zero, their energies agreed within 0.13 meV per atom in nine of ten, but about one magnetic run in fifty ended in another state."}, "notes": ["A learned potential took the relaxation's first steps, and DFT finished it. No distortion of lower symmetry was looked for, except any that an order of spins or orbitals brings, so the crystal may be unstable against one.", "The values with spin–orbit coupling rest on a further run, with no atom moved. All the others leave it out.", "The hull is built from a list of measured and predicted phases of these elements, in the same method. Most of those were relaxed by a learned potential and then loosely by DFT, which in a few left the potential's cell as it was.", "In our tests the cohesive energies of 22 transition metals missed by 0.4 eV per atom on average, and a compound carries its elements' errors in proportion.", "The states at the Fermi level are averaged over about 0.1 eV.", "A label such as Pd1 counts that element's sites, in the structure's order.", "The formation energy is relative to hcp Hf, fcc Pd (ferromagnetic in r²SCAN, unlike the real metal; the moments lower that metal by about 10 meV per Pd atom) and α-Ga.", "Our list of phases has no other structure of this formula, so none was compared."], "structure": {"cell": {"a": 8.225}, "sites": [["Hf", "8c", 0.25, 0.25, 0.25], ["Pd", "2a", 0, 0, 0], ["Pd", "12d", 0.25, 0, 0.5], ["Ga", "12e", 0.3114, 0, 0]], "relaxed_in": "r²SCAN", "before_relaxation": {"source": "a calculated one from the Alexandria database", "space_group": "Im-3m", "cell": {"a": 8.284}, "sites": [["Hf", "8c", 0.25, 0.25, 0.25], ["Pd", "2a", 0, 0, 0], ["Pd", "12d", 0.25, 0, 0.5], ["Ga", "12e", 0.3102, 0, 0]]}}, "values": {"formation_energy_eV_per_atom": -0.679, "energy_above_hull_meV_per_atom": 55, "cohesive_energy_eV_per_atom": 4.87, "band_gap_eV": 0.0, "states_at_fermi_level_per_eV_per_atom": 0.48, "unenhanced_sommerfeld_coefficient_mJ_per_K2_per_mol_of_atoms": 1.13, "density_g_per_cm3": 11.21, "volume_Å3_per_atom": 16.36, "magnetic_order": "none", "formation_energy_with_spin_orbit_eV_per_atom": -0.678, "band_gap_with_spin_orbit_eV": 0.0, "states_at_fermi_level_with_spin_orbit_per_eV_per_atom": 0.49, "dimensions_of_bonding": 3, "is_polar": false, "nearest_neighbours_Å": {"Pd–Ga": 2.56, "Hf–Pd": 2.91}, "neighbours": {"Hf": "6 Pd at 2.91 Å and 6 Ga at 2.95 Å [distorted cuboctahedron]", "Pd1": "6 Ga at 2.56 Å [octahedron]", "Pd2": "4 Ga at 2.58 Å, 4 Pd at 2.91 Å and 4 Hf at 2.91 Å [cuboctahedron]", "Ga": "5 Pd (1 at 2.56 and 4 at 2.58 Å) and 4 Hf at 2.95 Å"}, "shortest_distances_of_other_pairs_Å": {"Ga–Ga": 3.1}, "lowest_mixture_of_other_formulas": [{"formula": "HfPdGa", "space_group": "P-62c", "share_of_atoms": 0.647, "formation_energy_eV_per_atom": -0.749, "structure_is_from": "the Materials Project"}, {"formula": "PdGa", "space_group": "P2_13", "share_of_atoms": 0.275, "formation_energy_eV_per_atom": -0.656, "structure_is_from": "the Materials Project"}, {"formula": "HfPd3", "space_group": "P6_3/mmc", "share_of_atoms": 0.078, "formation_energy_eV_per_atom": -0.881, "structure_is_from": "the Materials Project"}], "energy_above_that_mixture_meV_per_atom": 55}, "notes_on_the_results": {"notes": ["No lower state came from starting with parallel or opposed spins."]}, "run_times": {"relaxation_and_ground_state": ["The learned potential PET-MAD, first guess at the structure, which DFT may not use (17 atoms): 20 s on 4 vCPUs (Intel Xeon).", "r²SCAN single point, 7 runs (17 atoms): from 13 s (5×5×5 k-mesh, light settings) to 44 s (32 k-points, spin-polarised) on 4 vCPUs (Intel Xeon), summing to 3.1 min.", "r²SCAN single point, 3 runs (spin-polarised, light settings): from 26 s (17 atoms, 5×5×5 k-mesh) to 39 s (34 atoms, 54 k-points) on 16 vCPUs (Intel Xeon), summing to 99 s.", "r²SCAN relaxation (17 atoms, 6×6×6 k-mesh, 5 steps): 15 s on 16 vCPUs (Intel Xeon).", "r²SCAN single point with band energies (17 atoms, 6×6×6 k-mesh, bands at 47 k-points): 13 s on 16 vCPUs (Intel Xeon).", "r²SCAN single point with density of states (17 atoms, 4×4×4 k-mesh, 8×8×8 k-mesh for the density of states): 23 s on 4 vCPUs (Intel Xeon).", "r²SCAN+SOC single point with density of states (17 atoms, 4×4×4 k-mesh, 8×8×8 k-mesh for the density of states): 39 s on 16 vCPUs (Intel Xeon).", "Together these used 59 vCPU-minutes."]}}